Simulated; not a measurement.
{"property": "hyperfine couplings of a paramagnetic defect, as ESR and ENDOR would see them", "host": "zinc-blende GaAs", "formula": "GaAs", "defect": "C on a site of As next to a vacancy of As", "symbol": "C_As–v_As", "charge": -1, "spin_S": "1/2", "method": "Every coupling is calculated by DFT, and not measured, in the plane-wave PAW program VASP 6.6.1 (a patched build), with the tensors as in Szász, Hornos, Marsman and Gali (Phys. Rev. B 88, 075202). Each is under its method's name: the screened hybrid HSE06; DD-PBE0, an unscreened hybrid with a share of 1/ε∞ = 0.086 of exact exchange (with ε∞ from r²SCAN in our DFT code); the meta-GGA r²SCAN; or the GGA PBEsol. With less exact exchange a trapped carrier tends to spread further. The cell has 216 sites, on r²SCAN's lattice from our DFT code, with one mean-value k-point, a cutoff of 400 eV and the PAW files As_GW, C and Ga_GW. The starting structure and the spin came from an earlier search over sites, shapes and spins, in r²SCAN and HSE06 in our DFT code. HSE06 relaxed it at that spin, aiming at forces under 0.05 eV/Å. Each method was then made self-consistent at that one structure and spin, from HSE06's orbitals. To show the one k-point's error, which is probably smaller in the hybrids, PBEsol was also run on a 2×2×2 Monkhorst–Pack mesh. The contact term includes VASP's perturbative term for the core's polarisation at C, which VASP finds with a GGA's potential in every method. It leaves out the frozen core's polarisation at As and Ga. No quadrupole coupling is given for Ga, as the field gradient there depends too much on the PAW file or on spin–orbit coupling. The calculation is scalar-relativistic, with no spin–orbit coupling, and so has no g shift and no orbital term. It has no vibrations either. Nuclear spins, moments and abundances are from EasySpin's table, after Stone (IAEA INDC(NDS)-0658 and 0650).", "lab_check": "For nuclei other than transition-metal guests' own, the method passed its check against 73 measured couplings of 45 centres: HSE06's median error in a coupling's size was 7%, with 65 within 30%. DD-PBE0's was 7%, r²SCAN's 10% and PBEsol's 19%. HSE06's median error in 16 measured quadrupole couplings' sizes was 8%, and 58 of 71 centres had the point group of their source's model. Signs weren't checked, and many of the measured values were read from abstracts or from others' tables. Another 8 measured centres have no finished calculation.", "known_error": "In tests in HSE06 on a few centres, the largest coupling of the atom with the most spin changed by up to 7% in a cell twice as large (5 centres, in SiC, AlN, Si₃N₄ and HfO₂), by up to 3% with a higher cutoff and finer grids (9 centres), and by under 1% when relaxed further (10). In the first two of those tests, weaker couplings changed by up to 11% and 6%. All of those were at the Γ point. For five more centres in smaller cells of InGaZnO₄, In₂O₃ and ZnO, three of them at a mean-value point, the higher cutoff and finer grids changed none by over 4%. In narrower gaps the spin reaches further, and the errors are larger: for Se⁺ in Si, in PBEsol, 512 sites on a mesh changed the nearest Si's coupling by about 20%, and a weaker one by over a factor of two. Each PAW file was tested on a few small radicals or free ions, against all-electron X2C in PySCF in the same functional, with the coupling's operator by our own code. Each isotope below has VASP's error in a for the worst test with s-like spin, and for the worst with pure p or d spin, whose a comes from polarisation alone, where there was such a test. Those errors are percentages of the all-electron HSE06 value, and a positive one lies on the side away from zero. With p or d spin, much of r²SCAN's and PBEsol's difference from HSE06 in a is this error in the core's treatment, so b and the atoms' spins compare the functionals more fairly. The field gradients weren't tested in that way. Quadrupole couplings of B, Zn, Ga, Ge and In may be somewhat off. Searching 61 defects again, with three times the random moves, found a lower state at 7 of their 183 stable charges (4%).", "definitions": "Couplings are for H = S·A·I, with the state's whole spin S, and include the sign of the isotope's magnetic moment. The isotropic part a is the contact term. The axial part b is half of the dipolar principal value of largest size, so an axial tensor has a + 2b along its axis and a − b across it. At g = 2, 28.0 MHz splits a line by 1 mT. Vzz is the electric field gradient's principal value of largest size, and η is |Vxx − Vyy|/|Vzz|. In the methods other than HSE06, b and Vzz are from the principal values whose axes lie nearest to HSE06's. An atom's spin is the net spin, in electrons, of all the space that is nearer to it than to any other atom, so a vacancy's is shared among its neighbours. The parts by angular momentum are those within its PAW sphere, which misses much of a diffuse orbital and can take in some of a neighbour's. Places are in Å from the defect's middle. They and the axes are in the Cartesian frame of the primitive cell below. A small v is a vacancy.", "notes": ["In the search this charge was never the lowest, at any Fermi level in the gap, so it would be seen only out of equilibrium, as after light or irradiation."], "structure_in_HSE06": {"in_words": "One C lies on a 4-fold site of As, with 4 Ga at 1.98 to 2.07 Å. A 4-fold site of As is empty, 4.08 Å from the C. Of the host's other atoms, these have drawn together: Ga–Ga from 4.01 to 2.84 Å.", "atoms_as_element_x_y_z_spin": ["C 0.00 -1.45 -1.44 0.00", "Ga -0.95 2.81 2.45 0.05", "Ga -1.40 -0.45 -0.44 0.01", "Ga 1.04 2.81 0.42 0.05", "Ga 1.17 -0.19 -2.55 0.00", "Ga 1.18 -2.59 -0.21 0.00", "Ga -1.19 -2.64 -2.64 0.00", "Ga 1.31 0.13 2.75 0.40"]}, "spin_on_all_atoms_by_element": {"HSE06": {"As": 0.33, "C": 0.0, "Ga": 0.67}, "DD-PBE0": {"As": 0.35, "C": 0.0, "Ga": 0.65}, "r²SCAN": {"As": 0.35, "C": 0.0, "Ga": 0.65}, "PBEsol": {"As": 0.37, "C": 0.0, "Ga": 0.63}, "PBEsol on the mesh": {"As": 0.38, "C": 0.0, "Ga": 0.62}}, "isotopes": {"¹³C": {"I": "1/2", "γ/2π_MHz/T": 10.708, "natural_abundance_percent": 1.07, "tests_on_radicals": {"with s-like spin": {"all_electron_a_in_HSE06_MHz": 288, "VASP's_error_percent": {"HSE06": 1, "r²SCAN": 9, "PBEsol": 5}}, "with pure p spin": {"all_electron_a_in_HSE06_MHz": 83.2, "VASP's_error_percent": {"HSE06": 5, "r²SCAN": 40, "PBEsol": 19}}, "VASP's_error_in_b_in_HSE06_percent": 3}}, "⁶⁹Ga": {"I": "3/2", "γ/2π_MHz/T": 10.248, "Q_barn": 0.171, "natural_abundance_percent": 60.108, "tests_on_radicals": {"with s-like spin": {"all_electron_a_in_HSE06_MHz": 1783, "VASP's_error_percent": {"HSE06": 1, "r²SCAN": -4, "PBEsol": 1}}, "with pure p spin": {"all_electron_a_in_HSE06_MHz": -310, "VASP's_error_percent": {"HSE06": 6, "r²SCAN": 39, "PBEsol": 2}}, "VASP's_error_in_b_in_HSE06_percent": 3}}, "⁷⁵As": {"I": "3/2", "γ/2π_MHz/T": 7.315, "Q_barn": 0.314, "natural_abundance_percent": 100.0, "tests_on_radicals": {"with s-like spin": {"all_electron_a_in_HSE06_MHz": 1127, "VASP's_error_percent": {"HSE06": 2, "r²SCAN": -3, "PBEsol": 3}}, "with pure p spin": {"all_electron_a_in_HSE06_MHz": -25.0, "VASP's_error_percent": {"HSE06": 43, "r²SCAN": 218, "PBEsol": -30}}, "VASP's_error_in_b_in_HSE06_percent": 1}}}, "about_the_shells": "No symmetry was imposed on the runs. The approximate point group has those of the crystal's operations that keep the nearby atoms within 0.07 Å (0.2 Å in a flexible network, if its bonds match), and the main spins and their couplings within 15%, in HSE06 or on a mesh if one was run. Spins and tensors are averaged over it, since the supercell and its k-point often have less symmetry than the defect. Where they split like nuclei by more than that, the group found is too low. A shell is the nuclei of one element that lie about as far from the defect's middle and whose principal values match within about 5% of the largest, by symmetry or by chance. Its values are their mean, and its place, neighbours and axis are those of one of them. Only the defect's own atoms, those with the most spin and the most strongly coupled are given, and none that lies nearly as close to the defect's image in the next cell. The values are for one frozen structure, whose spin can be gathered on fewer atoms than ESR finds. A real centre that hops or tunnels between like distortions shows their average, and one on another of the host's sites may differ.", "approximate_point_group": "C1", "shells": [{"nucleus": "¹³C", "count": 1, "role": "the defect's own", "place_Å": "0.00 -1.45 -1.44", "from_the_nearest_atom_with_the_most_spin_Å": 4.67, "neighbours": "4 Ga at 1.98 to 2.07 Å", "spin_on_each_atom": {"HSE06": 0.002, "DD-PBE0": 0.002, "r²SCAN": 0.002, "PBEsol": 0.002, "PBEsol on the mesh": 0.003}, "spin_in_its_sphere_in_HSE06": {"p": 0.001}, "isotropic_a_MHz": {"HSE06": 0.08, "DD-PBE0": 0.14, "r²SCAN": 0.21, "PBEsol": 0.34, "PBEsol on the mesh": 1.56}, "core's_part_of_a_in_HSE06_MHz": -0.19, "axial_b_MHz": {"HSE06": 0.31, "DD-PBE0": 0.31, "r²SCAN": 0.33, "PBEsol": 0.29, "PBEsol on the mesh": 0.3}, "principal_values_in_HSE06_MHz": [0.71, -0.26, -0.2], "axis_of_b_in_HSE06": "0.14 0.68 0.72"}, {"nucleus": "⁶⁹Ga", "count": 1, "role": "the one with the most spin in HSE06", "place_Å": "1.31 0.13 2.75", "neighbours": "3 As at 2.48 to 2.49 Å", "spin_on_each_atom": {"HSE06": 0.398, "DD-PBE0": 0.359, "r²SCAN": 0.388, "PBEsol": 0.324, "PBEsol on the mesh": 0.301}, "spin_in_its_sphere_in_HSE06": {"s": 0.128, "p": 0.171, "d": -0.001}, "isotropic_a_MHz": {"HSE06": 2012, "DD-PBE0": 1821, "r²SCAN": 1921, "PBEsol": 1656, "PBEsol on the mesh": 1492}, "axial_b_MHz": {"HSE06": 69.3, "DD-PBE0": 62.3, "r²SCAN": 70.4, "PBEsol": 54.7, "PBEsol on the mesh": 51.5}, "principal_values_in_HSE06_MHz": [2151, 1944, 1943], "axis_of_b_in_HSE06": "0.60 -0.59 0.54"}, {"nucleus": "⁶⁹Ga", "count": 1, "place_Å": "1.04 2.81 0.42", "from_the_nearest_atom_with_the_most_spin_Å": 3.56, "neighbours": "3 As at 2.50 to 2.61 Å and 1 Ga at 2.84 Å", "spin_on_each_atom": {"HSE06": 0.049, "DD-PBE0": 0.047, "r²SCAN": 0.044, "PBEsol": 0.047, "PBEsol on the mesh": 0.052}, "spin_in_its_sphere_in_HSE06": {"s": 0.017, "p": 0.011, "d": 0.007}, "isotropic_a_MHz": {"PBEsol": 247, "PBEsol on the mesh": 335}, "axial_b_MHz": {"HSE06": 9.03, "DD-PBE0": 7.73, "r²SCAN": 10.2, "PBEsol": 6.53, "PBEsol on the mesh": 6.46}, "principal_values_in_HSE06_MHz": [295, 271, 264], "axis_of_b_in_HSE06": "0.86 -0.16 -0.48"}, {"nucleus": "⁶⁹Ga", "count": 1, "place_Å": "-0.95 2.81 2.45", "from_the_nearest_atom_with_the_most_spin_Å": 3.51, "neighbours": "3 As at 2.50 to 2.65 Å and 1 Ga at 2.84 Å", "spin_on_each_atom": {"HSE06": 0.045, "DD-PBE0": 0.045, "r²SCAN": 0.04, "PBEsol": 0.046, "PBEsol on the mesh": 0.052}, "spin_in_its_sphere_in_HSE06": {"s": 0.012, "p": 0.008, "d": 0.008}, "isotropic_a_MHz": {"PBEsol": 194, "PBEsol on the mesh": 297}, "axial_b_MHz": {"HSE06": 9.32, "DD-PBE0": 7.93, "r²SCAN": 10.5, "PBEsol": 6.67, "PBEsol on the mesh": 6.54}, "principal_values_in_HSE06_MHz": [223, 200, 191], "axis_of_b_in_HSE06": "-0.42 -0.26 0.87"}, {"nucleus": "⁶⁹Ga", "count": 1, "place_Å": "4.18 -2.78 2.81", "from_the_nearest_atom_with_the_most_spin_Å": 4.09, "neighbours": "4 As at 2.45 to 2.48 Å", "spin_on_each_atom": {"HSE06": 0.029, "DD-PBE0": 0.029, "r²SCAN": 0.028, "PBEsol": 0.029, "PBEsol on the mesh": 0.027}, "spin_in_its_sphere_in_HSE06": {"s": 0.01, "p": 0.012, "d": 0.003}, "isotropic_a_MHz": {"HSE06": 162, "DD-PBE0": 170, "r²SCAN": 164, "PBEsol": 174, "PBEsol on the mesh": 143}, "axial_b_MHz": {"HSE06": 5.93, "DD-PBE0": 5.51, "r²SCAN": 6.26, "PBEsol": 4.95, "PBEsol on the mesh": 5.16}, "principal_values_in_HSE06_MHz": [174, 157, 155], "axis_of_b_in_HSE06": "0.44 -0.40 0.81"}, {"nucleus": "⁶⁹Ga", "count": 1, "place_Å": "1.42 -2.80 5.68", "from_the_nearest_atom_with_the_most_spin_Å": 4.14, "neighbours": "4 As at 2.45 to 2.46 Å", "spin_on_each_atom": {"HSE06": 0.027, "DD-PBE0": 0.027, "r²SCAN": 0.027, "PBEsol": 0.027, "PBEsol on the mesh": 0.025}, "spin_in_its_sphere_in_HSE06": {"s": 0.009, "p": 0.012, "d": 0.003}, "isotropic_a_MHz": {"HSE06": 148, "DD-PBE0": 154, "r²SCAN": 149, "PBEsol": 156, "PBEsol on the mesh": 127}, "axial_b_MHz": {"HSE06": 6.1, "DD-PBE0": 5.72, "r²SCAN": 6.47, "PBEsol": 5.18, "PBEsol on the mesh": 5.3}, "principal_values_in_HSE06_MHz": [160, 143, 140], "axis_of_b_in_HSE06": "0.79 -0.41 0.45"}, {"nucleus": "⁷⁵As", "count": 1, "place_Å": "2.71 -1.39 1.38", "from_the_nearest_atom_with_the_most_spin_Å": 2.48, "neighbours": "4 Ga at 2.44 to 2.51 Å", "spin_on_each_atom": {"HSE06": 0.062, "DD-PBE0": 0.06, "r²SCAN": 0.061, "PBEsol": 0.057, "PBEsol on the mesh": 0.056}, "spin_in_its_sphere_in_HSE06": {"s": 0.006, "p": 0.024, "d": 0.002}, "isotropic_a_MHz": {"HSE06": 122, "DD-PBE0": 114, "r²SCAN": 123, "PBEsol": 109, "PBEsol on the mesh": 101}, "axial_b_MHz": {"HSE06": 18.2, "DD-PBE0": 17.5, "r²SCAN": 18.2, "PBEsol": 16.0, "PBEsol on the mesh": 16.0}, "principal_values_in_HSE06_MHz": [158, 106, 101], "axis_of_b_in_HSE06": "-0.56 0.66 0.50", "quadrupole_coupling_eQVzz/h_MHz": {"HSE06": 37.8, "DD-PBE0": 38.9, "r²SCAN": 38.5, "PBEsol": 38.9, "PBEsol on the mesh": 35.9}, "η_in_HSE06": 0.13}, {"nucleus": "⁷⁵As", "count": 1, "place_Å": "0.02 -1.38 4.24", "from_the_nearest_atom_with_the_most_spin_Å": 2.49, "neighbours": "4 Ga at 2.44 to 2.49 Å", "spin_on_each_atom": {"HSE06": 0.057, "DD-PBE0": 0.056, "r²SCAN": 0.056, "PBEsol": 0.053, "PBEsol on the mesh": 0.051}, "spin_in_its_sphere_in_HSE06": {"s": 0.005, "p": 0.022, "d": 0.002}, "isotropic_a_MHz": {"HSE06": 121, "DD-PBE0": 112, "r²SCAN": 122, "PBEsol": 106, "PBEsol on the mesh": 98.0}, "axial_b_MHz": {"HSE06": 16.0, "DD-PBE0": 15.5, "r²SCAN": 16.3, "PBEsol": 14.3, "PBEsol on the mesh": 14.4}, "principal_values_in_HSE06_MHz": [153, 107, 102], "axis_of_b_in_HSE06": "0.46 0.66 -0.60", "quadrupole_coupling_eQVzz/h_MHz": {"HSE06": 23.5, "DD-PBE0": 25.3, "r²SCAN": 24.2, "PBEsol": 26.1, "PBEsol on the mesh": 23.3}, "η_in_HSE06": 0.7}], "agreement_between_methods": {"about": "Each is against HSE06. The overlap is 1 − Σ|s − s′|/Σ(|s| + |s′|) over all atoms, and is 1 where their spins are the same. The counts and the mean are over the shells above that have a principal value of 5 MHz or more in HSE06, and the mean is of the changes' sizes, in the principal value whose axis lies nearest to that of HSE06's largest.", "DD-PBE0": {"overlap_of_the_atoms'_spins": 0.95, "shells_with_the_same_sign_of_a": "7 of 7", "same_strongest_shell": true, "mean_change_in_the_largest_principal_value_percent": 5}, "r²SCAN": {"overlap_of_the_atoms'_spins": 0.97, "shells_with_the_same_sign_of_a": "7 of 7", "same_strongest_shell": true, "mean_change_in_the_largest_principal_value_percent": 2}, "PBEsol": {"overlap_of_the_atoms'_spins": 0.91, "shells_with_the_same_sign_of_a": "7 of 7", "same_strongest_shell": true, "mean_change_in_the_largest_principal_value_percent": 10}}, "host_crystal": {"space_group": "F-43m", "primitive_cell_Å": ["2.8340 -2.8341 0.0000", "-2.8340 0.0000 -2.8340", "2.8340 2.8341 0.0000"], "supercell_matrix": [[3, 6, 3], [3, 0, 3], [3, 0, -3]], "nearest_image_Å": 17}, "run_times": ["a rough start in PBEsol or PBEsol+U, an HSE06 relaxation, and the couplings in HSE06 and then in the three other methods, and in PBEsol on a mesh, in VASP (215 atoms): 8,573 s on 32 vCPUs (AMD EPYC)."]}